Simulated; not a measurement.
{"reaction": "SbMe2(OiPr) → SbMe2 + OiPr", "what": "Loss of OiPr from isopropoxodimethylantimony as a radical, in the gas", "ligands": {"Me": "methyl", "OiPr": "isopropoxo"}, "about": "Each species is calculated as one uncharged molecule in vacuum, in its lowest form found, whatever its form in a real solid, liquid or vapour. Molecules are chosen to fill series, and some have never been made.", "series": ["Loss of OiPr from MMe2(OiPr) as a radical, in the gas", "Loss of X from SbMe2X as a radical, in the gas", "Loss of OiPr from Sb(OiPr)Z2 as a radical, in the gas"], "method": {"program": "The DFT code, in Gaussian basis sets, with all electrons and scalar relativity (X2C).", "structures": "Shapes, conformers and spins were searched with the learned potential OrbMol-v2. The lowest few of each spin were then relaxed in PBE0-D3(BJ), which also gave the harmonic vibrations. That used x2c-TZVPPall on C and H, and the energies' basis on other atoms.", "energies": "Single points on those structures, each with a search for lower electronic states, in x2c-TZVPPall (quadruple zeta from K on) with added diffuse functions, and with no counterpoise correction. Open shells are unrestricted, and so is a singlet where that lowers it. Each species has the spin that is lowest in ωB97M-V, which is the main method. ωB97M(2) is a double hybrid.", "CCSD(T)": "On restricted Hartree–Fock orbitals, in x2c-TZVPPall, plus MP2's change on going to x2c-QZVPPall with added diffuse functions. Hf to Hg instead have cc-pwCVTZ-PP and cc-pwCVQZ-PP, with core potentials. The valence is correlated, with any shells just under it, and the rest is frozen. It isn't extrapolated to a complete basis.", "thermal_terms": "An ideal gas at 1 bar, of rigid rotors with PBE0-D3(BJ)'s unscaled harmonic vibrations. The entropy of modes under about 100 cm⁻¹ is damped by Grimme's formula. Only one conformer counts, so entropies and free energies of floppy molecules are rough. All the methods share these terms, and the spin–orbit shift.", "charges_and_bond_orders": "Intrinsic charges and spin populations come from the DFT code's own form of intrinsic atomic orbitals, and bond orders are Wiberg–Mayer indices in similar orbitals.", "spin_orbit_coupling": "Its shift is that of self-consistent two-component PBE0, in a triple-zeta basis with spin–orbit core potentials on heavy atoms. A light degenerate radical has its first-order lowering instead, and a free F, Cl or Br atom has its hydride's shift plus that lowering (an atom's from the DFT code's built-in PBE atom)."}, "check_against_measurements": "This reaction counts as unchecked, as the check had too few cases like it. On 36 measured main-group bond enthalpies (nearly all to H, halogens or alkyls, and none of them to Ga or In), ωB97M-V is off by a mean of 10 kJ/mol (3.1%), and passes the marks that were set beforehand.", "check_of_the_search": "Of 139 random reactions that were searched again, with 2.5 times the effort and other random starts, 0 of 263 species and 2 of 32 saddles came out over 4 kJ/mol lower. The largest fall in a barrier was 41 kJ/mol (13%). The reaction enthalpies moved by a mean of 0.1 kJ/mol (0.04%). That leaves out 1 whose repeat hadn't ended.", "products_less_reactants": {"enthalpy_at_298_K_kJ_per_mol": {"ωB97M-V": 295.2, "PBE0-D3(BJ)": 282.4, "r²SCAN-D4": 279.7, "ωB97M(2)": 306.7, "CCSD(T)": 304.5}, "agreement": "The 5 values agree on its sign. They span 27 kJ/mol, or 9% of ωB97M-V's.", "its_parts_kJ_per_mol": {"ωB97M-V electronic energy": 306.2, "spin–orbit shift": -1.0, "PBE0-D3(BJ) zero-point energy": -10.7, "heating to 298 K": 0.6}, "PBE0-D3(BJ)_entropy_at_298_K_J_per_mol_K": 177, "ωB97M-V_Gibbs_energy_at_1_bar_kJ_per_mol": {"298 K": 242, "500 K": 205, "700 K": 167}, "D3(BJ)_dispersion's_part_of_PBE0's_value_kJ_per_mol": 13.2}, "the_broken_bond_in_PBE0-D3(BJ)": {"ligand": "OiPr", "distances_Å": {"Sb–O": 1.979}, "bond_order": 0.73, "relaxed_force_constant_N_per_m": 293, "ligand's_intrinsic_charge_e": -0.49, "ligand's_Bader_charge_e": -0.64, "electronic_energy_to_part_the_unrelaxed_fragments_kJ_per_mol": 299, "their_relaxation_afterwards_kJ_per_mol": {"the rest": -1, "the ligand": -5}}, "ceilings_on_the_rate": {"method": "A rough ceiling, as no path was searched: the equilibrium constant, times the rate at which the two products would rejoin if every collision of hard spheres 5 Å across did so, and at most kT/h. A barrier to rejoining, a change of spin or the need to line up makes the real rate lower, perhaps by powers of ten. It's the forward rate alone, in the high-pressure limit, so a small molecule at a reactor's pressure can be far slower, and a surface far faster. The rates aren't checked against measurements, and an error of 10 kJ/mol changes one 8-fold at 300 °C. The methods share their entropies, whose error can be tenfold too, and isn't in the spread.", "200 °C": {"log10_of_the_rate_per_s": {"ωB97M-V": -13.4, "PBE0-D3(BJ)": -12.0, "r²SCAN-D4": -11.7, "ωB97M(2)": -14.7, "CCSD(T)": -14.4}, "spread_across_methods_in_powers_of_ten": 3.0, "in_ωB97M-V": {"set_by": "the products' parting", "ΔH_kJ_per_mol": 294, "log10_of_the_prefactor_of_exp(−ΔH/RT)_per_s": 19.0}}, "300 °C": {"log10_of_the_rate_per_s": {"ωB97M-V": -7.7, "PBE0-D3(BJ)": -6.5, "r²SCAN-D4": -6.3, "ωB97M(2)": -8.7, "CCSD(T)": -8.5}, "spread_across_methods_in_powers_of_ten": 2.5, "in_ωB97M-V": {"set_by": "the products' parting", "ΔH_kJ_per_mol": 292, "log10_of_the_prefactor_of_exp(−ΔH/RT)_per_s": 19.0}}, "400 °C": {"log10_of_the_rate_per_s": {"ωB97M-V": -3.7, "PBE0-D3(BJ)": -2.7, "r²SCAN-D4": -2.5, "ωB97M(2)": -4.6, "CCSD(T)": -4.4}, "spread_across_methods_in_powers_of_ten": 2.1, "in_ωB97M-V": {"set_by": "the products' parting", "ΔH_kJ_per_mol": 291, "log10_of_the_prefactor_of_exp(−ΔH/RT)_per_s": 18.9}}}, "species": [{"species": "SbMe2(OiPr)", "name": "isopropoxodimethylantimony", "formula": "C5H13OSb", "spin": "singlet", "starts_relaxed": {"by the learned potential": 32, "by DFT, until clearly higher": 3}, "in_PBE0-D3(BJ)": {"bonds_to_the_centre": [{"ligand": "Me", "count": 2, "distances_Å": {"Sb–C": 2.149}, "bond_order": 0.93, "relaxed_force_constant_N_per_m": 208, "ligand's_intrinsic_charge_e": -0.25}, {"ligand": "OiPr", "count": 1, "distances_Å": {"Sb–O": 1.979}, "bond_order": 0.73, "relaxed_force_constant_N_per_m": 293, "ligand's_intrinsic_charge_e": -0.49}], "angles_degrees": {"C–Sb–C": [94], "C–Sb–O": [91, 96]}, "centre's_charge_e": {"intrinsic": 0.98, "Bader": 1.35}, "dipole_moment_D": 0.92, "highest_filled_level_eV": -6.6, "orbital_gap_eV": 6.08, "zero_point_energy_kJ_per_mol": 446.3, "entropy_at_298_K_J_per_mol_K": 445, "strongest_harmonic_infrared_bands_[cm⁻¹,km/mol]": [[628, 45], [1002, 92], [1163, 139], [2962, 48], [3131, 71]], "atoms_Å": "Sb 0.000 0.000 0.000; C -1.203 -1.781 -0.003; H -1.047 -2.296 -0.950; H -2.256 -1.514 0.102; H -0.917 -2.434 0.821; C -0.772 0.688 -1.873; H -1.842 0.880 -1.785; H -0.267 1.602 -2.180; H -0.598 -0.094 -2.613; C 2.498 -2.274 0.803; C 2.726 -1.104 -0.138; C 3.845 -1.383 -1.120; O 1.564 -0.821 -0.892; H 1.713 -2.048 1.530; H 2.193 -3.155 0.234; H 3.406 -2.515 1.360; H 3.004 -0.224 0.464; H 4.783 -1.577 -0.596; H 3.598 -2.256 -1.728; H 3.986 -0.532 -1.786"}}, {"species": "SbMe2", "name": "dimethylantimony", "formula": "C2H6Sb", "spin": "doublet", "⟨S²⟩_in_ωB97M-V": 0.754, "starts_relaxed": {"by the learned potential": 16, "by DFT, until clearly higher": 1}, "in_PBE0-D3(BJ)": {"bonds_to_the_centre": [{"ligand": "Me", "count": 2, "distances_Å": {"Sb–C": 2.16}, "bond_order": 0.97, "relaxed_force_constant_N_per_m": 205, "ligand's_intrinsic_charge_e": -0.23}], "angles_degrees": {"C–Sb–C": [93]}, "centre's_charge_e": {"intrinsic": 0.46, "Bader": 0.7}, "centre's_intrinsic_spin_population": 1.01, "dipole_moment_D": 0.82, "highest_filled_level_eV": -5.53, "orbital_gap_eV": 3.17, "zero_point_energy_kJ_per_mol": 187.7, "entropy_at_298_K_J_per_mol_K": 322, "strongest_harmonic_infrared_bands_[cm⁻¹,km/mol]": [[522, 40], [838, 24], [1455, 16], [3054, 23], [3163, 12]], "atoms_Å": "Sb 0.000 0.000 0.000; C 1.793 -0.312 -1.163; H 2.605 0.291 -0.754; H 2.077 -1.364 -1.120; H 1.621 -0.027 -2.200; C 0.912 -0.697 1.830; H 0.193 -0.646 2.646; H 1.244 -1.728 1.705; H 1.774 -0.073 2.070"}}, {"species": "OiPr", "name": "isopropoxyl radical", "formula": "C3H7O", "smiles": "CC(C)[O]", "spin": "doublet", "⟨S²⟩_in_ωB97M-V": 0.754}], "run_times": ["search over shapes, conformers and spins, with the learned potential OrbMol-v2, 3 runs (9 to 20 atoms): 14 to 106 s each on 4 vCPUs (AMD EPYC).", "PBE0-D3(BJ) relaxations and vibrations, in the DFT code (20 atoms): 260 s on 8 vCPUs (AMD EPYC).", "single points in four functionals, with PBE0's charges and bond orders, in the DFT code (20 atoms): 140 s on 8 vCPUs (AMD EPYC).", "PBE0-D3(BJ) relaxations and vibrations, in the DFT code, 2 runs (9 to 11 atoms): 35 to 82 s each on 4 vCPUs (AMD EPYC).", "single points in four functionals, with PBE0's charges and bond orders, in the DFT code, 2 runs (9 to 11 atoms): 49 to 71 s each on 4 vCPUs (AMD EPYC).", "PBE0 single points without and with spin–orbit coupling, in the DFT code (20 atoms): 15 s on 8 vCPUs (AMD EPYC).", "CCSD(T) in a triple-zeta basis, and MP2 in a quadruple-zeta one, in the DFT code (20 atoms): 393 s on 16 vCPUs (AMD EPYC).", "PBE0 single points without and with spin–orbit coupling, in the DFT code, 2 runs (9 to 11 atoms): 20 to 33 s each on 4 vCPUs (AMD EPYC).", "CCSD(T) in a triple-zeta basis, and MP2 in a quadruple-zeta one, in the DFT code, 2 runs (9 to 11 atoms): 71 to 95 s each on 8 vCPUs (AMD EPYC, Intel Xeon).", "PBE0-D3(BJ) single points of the two unrelaxed fragments, in the DFT code (9 atoms): 9 s on 4 vCPUs (AMD EPYC)."]}